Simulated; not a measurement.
{"step": "cyclo[CH2CH2CH2CH2CH2]* → cyclo[CH2CH2CH2CH2CH]* + H*", "face": "TiN(100)", "about": "Part of a network of reactions for the thermal atomic layer deposition of TiN on itself. The slab was cut from the crystal at rev-vdW-DF2's lattice (a = 4.230 Å), and is 6.4 Å thick, with its lowest 50% of atoms held and N and Ti outermost. In rev-vdW-DF2 it had the lowest surface energy of 6 endings with the film's own formula, of 6 low-index faces that aren't polar, each in its smallest cell. In rev-vdW-DF2's tests of this slab with Cl, CO and an adatom, a finer k-mesh than the energies' moved an energy of adsorption by up to 0.03 eV (1.4%), a wider cell (where the site was the same) by 0.010 eV (0.5%), and more held layers by 0.12 eV (6.2%), where the percentages are of those energies' mean size. Its low work function can bring the program's warning of density in the vacuum, but 7.5 Å more vacuum moved the energies of NH₃, NH₂ and Br by under 0.001 eV (0.1% of their binding). Vibrations are taken on a rigid slab, so by the reduced mass the stretch of a bond to one of its N, other than H's, can be a quarter or more too low.", "method": "Plane-wave PAW DFT in our DFT code. rev-vdW-DF2 made the structures and vibrations, from starts that learned potentials proposed, and r²SCAN+rVV10, optB88-vdW and RPBE are single points on those structures. optB88-vdW is close kin to rev-vdW-DF2, so their agreement shows little, and RPBE has no dispersion, so it binds large fragments too weakly. A star marks what is adsorbed. Each fragment is alone in its cell on a clean face, where a film that grows is crowded and rough. Energies are electronic, with no zero-point energy unless they say so. The slab is Ti48N48, with its lowest 48 atoms held, in a cell of 1.07 nm² by 25 Å, with a dipole correction. Its k-mesh is 2×2 shifted for structures and 3×3 for energies, which are extrapolated from a Gaussian smearing of 0.2 eV. Each energy had a search for lower electronic states. rev-vdW-DF2's also tested for a magnet, and the other methods have spin only where it found one. Wavenumbers are with the slab held still, so by the reduced mass the stretch of a bond to one of its atoms is too low, by up to about half where that atom is much the lighter. Reactants and products are each at their lowest found, and apart, from runs that aren't among those timed here. Free molecules and solids were relaxed in rev-vdW-DF2 too, in cells and meshes of their own, and each method has one cutoff for them and the slab. Atoms count as bonded within 1.22 times the sum of their covalent radii plus 0.1 Å, and hollows of different stacking aren't told apart.", "search": "The learned potential PET-MAD began 18 scans and 40 guesses with the bonds half made, and refined the lowest, which it also tried at 24 other places. Another learned potential climbed from 32 copies of the lowest tops. DFT tried 3 of the lowest paths, and a lower one may exist. Moves between sites and conformers are taken to be faster than the step. One calculator jumped between all these structures, which is the likely cause of any warning on its trajectory's energy.", "known_errors": ["Against 15 barriers of small molecules on Ru, Rh, Ir and NiAl, derived from measurements (three are those of functionals that match molecular beams, one of them RPBE), the mean absolute error was 0.41 eV (46% of the mean size) in rev-vdW-DF2, 0.50 (55%) in r²SCAN+rVV10, 0.35 (39%) in optB88-vdW and 0.16 (18%) in RPBE. On average rev-vdW-DF2 put the 7 from the gas 0.56 eV (77%) too low, the 5 splittings on the surface 0.29 eV (31%) too low and the 3 recombinations 0.28 eV (22%) too high. In rev-vdW-DF2, 29 differences between them of over 0.2 eV (0.87 on average) were 58% off, and 86% had the right sign. So rev-vdW-DF2 missed our pass mark (0.2 eV and 25%, with differences under 50% off and 85% right in sign). RPBE met it. Trends between faces are barely tested. No measured case had a halogen, a precursor or a large ligand, or was on Mo or a silicide.", "A random 162 steps were searched again on PET-MAD alone, about three times as hard and from another seed. In rev-vdW-DF2 its top was over 0.1 eV lower (about 14% of a typical barrier) in 24, and that much higher in 11. Only 10 of the lower ones were converged saddles that lead to the products, and those were at most 0.5 eV lower.", "As a test of the program alone, VASP made r²SCAN+rVV10 single points on the same structures for 1099 steps of smaller fragments without spin. Its barriers differed from our DFT code's by a mean 0.004 eV (0.6% of their mean size), and by at most 0.03."], "outcome": "The top is a saddle that was converged on DFT's forces, with a negative curvature along its mode. DFT relaxations from its two sides gave the structures before and after it. Those could stop at 0.05 eV/Å, so either may be a shelf and no true minimum.", "top_above_the_reactants_eV": {"rev-vdW-DF2": 1.38, "r²SCAN+rVV10": 1.34, "optB88-vdW": 1.45, "RPBE": 1.68, "range": "0.34 eV, 23% of their mean size (0.11 eV without RPBE)"}, "top_above_the_free_molecule_eV": {"rev-vdW-DF2": 0.92, "r²SCAN+rVV10": 0.8, "optB88-vdW": 0.87, "RPBE": 1.96, "range": "1.16 eV, 102% of their mean size (0.12 eV without RPBE)", "signs": "agree"}, "reaction_energy_eV": {"rev-vdW-DF2": 1.01, "r²SCAN+rVV10": 0.76, "optB88-vdW": 0.91, "RPBE": 1.29, "range": "0.53 eV, 53% of their mean size (0.25 eV without RPBE)", "signs": "agree"}, "rates": {"about": "By transition-state theory, at kT/h over the highest in free energy of the top and the two sides, with no tunnelling, diffusion or count of equivalent paths. Where two fragments meet, a constant is per site, and is to be multiplied by both coverages. The adsorbate's atoms vibrate harmonically on a rigid slab, with imaginary modes and those under 50 cm⁻¹ raised to that, which understates the entropy of what is loosely bound.", "°C": [200, 300, 400], "forward": {"rev-vdW-DF2_zero_point_change_to_the_top_eV": -0.12, "rev-vdW-DF2_prefactor_over_the_top_at_300_°C_per_s": "1.8e+11", "log10_rate_constant_per_s": {"rev-vdW-DF2": [-2.2, 0.2, 1.8], "r²SCAN+rVV10": [-1.8, 0.5, 2.1], "optB88-vdW": [-3.0, -0.5, 1.3], "RPBE": [-5.4, -2.5, -0.4], "range": [3.6, 3.0, 2.5], "range_without_RPBE": [1.2, 1.0, 0.8]}}, "backward": {"rev-vdW-DF2_zero_point_change_to_the_top_eV": 0.07, "rev-vdW-DF2_prefactor_over_the_top_at_300_°C_per_s": "4.3e+12", "log10_rate_constant_per_s": {"rev-vdW-DF2": [8.0, 8.8, 9.4], "r²SCAN+rVV10": [5.7, 6.9, 7.7], "optB88-vdW": [6.2, 7.3, 8.1], "RPBE": [7.8, 8.6, 9.2], "range": [2.3, 1.9, 1.7], "range_without_RPBE": [2.3, 1.9, 1.7]}}, "from_the_gas": {"about": "Of an ideal gas that is trapped at every collision, and then either leaves or takes this step, on 15 sites a nm².", "collisions_per_site_and_s_at_10_Pa": [9600.0, 8800.0, 8100.0], "log10_chance_per_collision": {"rev-vdW-DF2": [-13.6, -12.0, -10.8], "r²SCAN+rVV10": [-12.3, -10.9, -9.9], "optB88-vdW": [-13.1, -11.5, -10.4], "RPBE": [-24.7, -21.2, -18.6], "range": [12.4, 10.3, 8.7], "range_without_RPBE": [1.3, 1.1, 0.9]}}}, "in_rev-vdW-DF2": {"apart": {"cyclo[CH2CH2CH2CH2CH2]*": "no bond to the slab", "cyclo[CH2CH2CH2CH2CH]*": "C to 1 Ti", "H*": "H to 1 Ti"}, "along_the_path": {"before": {"eV_against_the_top_on_the_structures_mesh": -1.39, "parting_C7–H8_Å": 1.11, "bonded": "no bond to the slab"}, "top": {"eV_against_the_top_on_the_structures_mesh": 0.0, "parting_C7–H8_Å": 1.64, "bonded": "C to 1 Ti; H to 1 N and 1 Ti"}, "after": {"eV_against_the_top_on_the_structures_mesh": -0.01, "parting_C7–H8_Å": 1.81, "bonded": "C to 1 Ti; H to 1 N and 1 Ti"}}, "at_the_top": {"bonds_to_the_slab_Å": {"C7–Ti(s)": [2.37], "H8–N(s)": [1.14], "H8–Ti(s)": [1.96]}, "own_bonds_Å": {"C1–C4": 1.54, "C4–C7": 1.55, "C7–C10": 1.54, "C1–C13": 1.53, "C10–C13": 1.54}, "bader_charge_e": -0.14, "bader_charges_e": {"C1": 0.04, "C4": 0.04, "C7": -0.34, "C10": 0.05, "C13": 0.04}, "work_function_eV": {"clean": 3.17, "with_it": 3.15}, "d_band_centre_of_the_bonded_atoms_when_clean_eV": 0.79, "largest_move_of_a_slab_atom_Å": 0.16, "wavenumbers_cm-1": "149i 55 66 82 143 194 217 278 534 620 720 798 838 862 888 898 925 977 989 997 1009 1034 1106 1141 1175 1191 1235 1256 1276 1283 1287 1395 1426 1432 1445 1776 2676 2764 2896 2920 2931 2941 2978 2979 2988", "structure_Å": "C1 0.00 0.00 3.70; H2 0.33 -0.81 3.02; H3 -0.53 -0.48 4.54; C4 -0.87 1.01 2.93; H5 -1.57 1.52 3.61; H6 -1.54 0.48 2.21; C7 0.12 1.99 2.26; H8 0.31 0.97 1.00; H9 -0.18 3.03 2.47; C10 1.49 1.69 2.88; H11 2.08 2.60 3.09; H12 2.14 1.08 2.20; C13 1.21 0.83 4.13; H14 2.07 0.22 4.44; H15 0.94 1.49 4.97; Ti(s) -0.01 2.60 -0.03; N(s) 0.43 0.38 0.03"}}, "notes": ["In RPBE the reactant lies above the free molecule at this structure, so that method's rates here mean little.", "No barrier was sought between the gas and its adsorbed state."], "run_times": ["a search for a fragment's poses with the learned potential PET-MAD (111 atoms): 689 s on 16 vCPUs (AMD EPYC).", "a search for a step's saddles with the learned potential PET-MAD (111 atoms): 946 s on 16 vCPUs (AMD EPYC).", "rev-vdW-DF2 search for a saddle and its ends in our DFT code, with the learned potential PET-MAD choosing the steps (111 atoms): 1,161 s on 16 vCPUs (AMD EPYC).", "rev-vdW-DF2 relaxation of a slab in our DFT code (96 atoms): 72 s on 16 vCPUs (Intel Xeon).", "rev-vdW-DF2 single point on a slab in our DFT code, with a search for lower electronic states, 3 runs (96 to 111 atoms): 53 to 1,366 s each on 16 vCPUs (AMD EPYC, Intel Xeon).", "r²SCAN+rVV10 single point on a slab in our DFT code, with a search for lower electronic states, 2 runs (96 to 111 atoms): 141 to 344 s each on 16 vCPUs (AMD EPYC, Intel Xeon).", "optB88-vdW single point on a slab in our DFT code, with a search for lower electronic states, 2 runs (96 to 111 atoms): 53 to 67 s each on 16 vCPUs (AMD EPYC).", "RPBE single point on a slab in our DFT code, with a search for lower electronic states, 2 runs (96 to 111 atoms): 59 to 125 s each on 16 vCPUs (AMD EPYC, Intel Xeon).", "searches for saddles and their ends with a learned potential, and not DFT (111 atoms): 25 s on one shared H100.", "rev-vdW-DF2 force constants of an adsorbate by finite differences in our DFT code, 3 runs (111 atoms): 468 to 539 s each on 16 vCPUs (AMD EPYC)."]}